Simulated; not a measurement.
{"formula": "Ca3Ni3Zn8", "space_group": "Immm", "property": "plasma frequency and Fermi velocity", "method": {"name": "r²SCAN", "program": "The DFT code and BoltzTraP2 26.3.1", "known_error": "In our tests on 28 metals, its plasma frequencies missed the measured ones by 13% in the median and were mostly too high, most of all in the magnets Fe and FeSn, at 1.7 and 2.6 times the measured."}, "notes": ["BoltzTraP2 interpolated the bands from 2576 irreducible k-points. The sums over the Fermi surface are at 300 K, without spin–orbit coupling. The plasma frequency is Drude's, unscreened. All electrons are taken to have one mean free path λ, which isn't calculated. Correlations that make electrons heavier are left out."], "values": {"plasma_frequency_eV": 4.37, "rms_fermi_velocity_1e5_m_per_s": 5.08, "resistivity_times_mean_free_path_1e-16_ohm_m2": 14.2, "lowest_plasma_frequency_eV": 3.63, "highest_plasma_frequency_eV": 4.91, "resistivity_times_mean_free_path_along_best_axis_1e-16_ohm_m2": 10.7, "resistivity_times_mean_free_path_along_worst_axis_1e-16_ohm_m2": 20.4}, "structure": {"cell": {"a": 4.191, "b": 9.26, "c": 12.251}, "sites": [["Ca", "2a", 0, 0, 0], ["Ca", "4i", 0, 0, 0.3179], ["Ni", "2d", 0.5, 0, 0.5], ["Ni", "4h", 0, 0.2002, 0.5], ["Zn", "8l", 0, 0.2845, 0.1117], ["Zn", "8l", 0, 0.3517, 0.3322]], "relaxed_in": "r²SCAN", "starting_structure": "a calculated one from the Alexandria database"}, "ground_state": {"method": "r²SCAN", "program": "dft", "energy_above_hull_meV_per_atom": 66, "magnetic_order": "none"}, "notes_on_the_results": {"notes": ["The plasma frequency is 4.91 eV along a, 4.49 along c and 3.63 along b, with a root mean square of 4.37. On their own k-mesh, these sums have 0.48 states per eV and atom at the Fermi level.", "The resistivity times λ is 10.7 × 10⁻¹⁶ Ω m² along a, 14.3 along c and 20.4 along b, with a harmonic mean of 14.2."]}, "run_times": {"this_property": ["r²SCAN single point with band energies, 10 runs (14 atoms, 288 k-points): from 9 s (bands at 154 k-points) to 99 s (bands at 1,288 k-points) on 16 vCPUs, summing to 7.5 min.", "BoltzTraP2, band interpolation and Boltzmann transport, 5 runs (14 atoms, 8 bands): from 3 s (64 irreducible k-points) to 40 s (2,576 irreducible k-points) on 4 vCPUs (AMD EPYC), summing to 58 s.", "Together these used 2.1 vCPU-hours."]}}